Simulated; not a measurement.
{"property": "capture of carriers at a defect's level", "host": "zinc-blende GaAs", "formula": "GaAs", "space_group": "F-43m", "defect": "O on a site of As", "symbol": "O_As", "level": "(0/-1)", "series": ["Capture at the levels of O_As in zinc-blende GaAs", "Capture at the (0/-1) level of O_As in zinc-blende GaAs, alone and with a neighbouring defect", "Capture at the (0/-1) level of defects on a site of As in zinc-blende GaAs", "Capture at the (0/-1) level of O on an anion's site, in several hosts"], "method": "Every value is calculated by DFT, and not measured, in our plane-wave PAW DFT code. Each is under its method's name: the screened hybrid HSE06; DD-r²SCAN, which is r²SCAN with a share of 1/ε∞ = 0.086 of unscreened exact exchange; the middle-range hybrid HISS; or plain r²SCAN, whose gap is too narrow. The cell has 216 sites, on r²SCAN's lattice, with one mean-value k-point and smooth cutoffs centred on 510 eV (HSE06 and HISS) and 540 eV (DD-r²SCAN and r²SCAN). The defect's runs and the band edges take large frozen cores for As. Each charge's start came from a search of many sites, shapes and spins in r²SCAN and HSE06, on an earlier build. HSE06 relaxed those starts. To find two states that a downhill path joins, one charge's structure is then given the other charge and relaxed. Each method relaxed both states at those spins, and followed each along the line through the minima, with closed shells kept unpolarised. Lower electronic states were searched for at both minima's structures, and not at the other points. The points take a looser SCF tolerance than the default, which moved a test's energy by under 0.2 meV. Where the carrier leaves its orbital on the defect, the difference of the two curves is extended as a straight line. Levels have Kumagai and Oba's correction (Phys. Rev. B 89, 195205), and count from that method's own band edges. The ions beyond the cell are added, as a second vibration that a point charge displaces, to the relaxation energies, Huang–Rhys factors, light, barriers and cross-sections. Cross-sections follow Alkauskas, Yan and Van de Walle (Phys. Rev. B 90, 075202), on each method's anharmonic curves. All take HSE06's electron–phonon coupling with the bands within 26 meV of the edge, uncorrected for the cell's charge, and a point charge's Sommerfeld factor at HSE06's harmonic mean mass. That analysis is by our own code. There is no spin–orbit coupling, dispersion term, vibrational entropy or narrowing of the gap by vibrations.", "lab_check": {"result": "This kind missed most of the marks that were set before it was compared with measurements. Only its levels passed. The figures are HSE06's, mostly for Si, Ge and GaN, and no gate oxide or silicon nitride was checked.", "levels": "Passed in HSE06 and DD-r²SCAN, and missed in the other two. 55 of 57 were found, and missed by 0.13 eV on average (10% of the gap), and by up to 0.67. DD-r²SCAN's missed by 0.13, HISS's by 0.18 and r²SCAN's by 0.28. Differences within a host missed by 0.14 eV, which is 90% of their mean size, though those over 0.2 eV had the right sign in 93% of pairs. The only three in oxides (Ga₂O₃ and ZnO) were all about 0.4 eV too shallow (34 to 71% of their depth). HSE06's gaps of GaN and AlN are 8% too narrow, and the other hybrids' 5 to 16% too wide. Oxides' gaps may be further off.", "relaxation_energies": "Missed. 20 were too large by 0.17 eV on average (53% of the measured mean), as an offset and not a factor, and the other hybrids' were larger still. In GaN about 0.07 eV of that comes from how the measured ones are defined. Changes within a host were good to 28%, and those over 0.1 eV had the right sign in 96% of pairs. Ten phonon energies were 37% too low, largely as they leave out the ions beyond the cell.", "light": "Missed. All 16 energies were too low, by 0.45 eV on average (17%; DD-r²SCAN's missed by 12% and HISS's by 11%) and by up to 1.3 in ZnO, though changes over 0.2 eV within a host all had the right sign. Ten widths in GaN were within 11% on average, but their order was unreliable.", "cross_sections": "Missed badly. 30 of 44 got a value. The 16 that release under three times their relaxation energy were off by a median factor of 10, and by up to 10⁵. The other 14 were off by a median factor of about 6,000, and by up to 10¹⁰ or more, nearly all too low, as were all 7 at attractive centres.", "barriers": "Missed. The cross-sections' own had a value for only 11, which missed by 0.02 eV on average, or as much as their size. Of the 16 classical barriers on the curves, 8 were under 0.1 eV, and the rest were 0.12 to 2.3 eV. So a high barrier or a small cross-section here doesn't show that the real capture is slow."}, "known_error": "A random sample, of 69 levels of 25 defects, was repeated in HSE06 in a cell about twice as large, at one k-point. In gaps over 2 eV the levels moved by 0.3% of the gap on average, the relaxation energies by 1.5% of their mean and the barriers by 5% of theirs. In narrower gaps those were 1.3%, 7% and 27%, the last mostly in a few cases. Cross-sections typically moved under twofold, but at worst by over 10⁵ (in Ge). By the later, fuller set of those repeats, about one in nine distances between the minima, and one in seven Huang–Rhys factors, moved by 10% or more. Searching 26 crossings in all coordinates changed their barriers by about 20% of their mean, and lowered 5 by over 0.1 eV. In a small cell, VASP's HSE06 repeated 172 sums of the two relaxation energies to 0.3% of their mean in the wider gaps, and to 0.5% in the narrower. In one more it ended in another electronic state, and was 55% higher. A barrier that rests on an extended curve is rough. Searching 61 defects again, with three times the random moves, found a lower state at 7 of their 183 stable charges (4%).", "definitions": "Q is the mass-weighted distance along the straight line from the higher charge's minimum (x = 0) to the lower's (x = 1). A charge's relaxation energy is its energy at the other's structure above its own minimum. Its phonon energy is from the cell's curvature along Q about that minimum, and its Huang–Rhys factor counts the phonons in its relaxation. A barrier on the curves is the least classical energy at which the two states meet, with the carrier at its band's edge. Tunnelling or a crossing off the line can make a real activation energy far lower, and a repulsive centre's field adds to it. Marcus's is (released − λ)²/4λ, for the mean relaxation energy λ, where the two are within twofold. A capture is inverted if it releases more than the final charge's relaxation energy. Light's energies are vertical ones, between the level and that band's edge. They're given where they lie in the gap and both charges keep the carrier on the defect, and don't show that it glows. A width is at half height, for a Gaussian. It takes one vibration along the line for all those in the cell, and so is narrower than they would give wherever soft and stiff ones both take part. A cross-section is for direct capture by many phonons alone, into one final structure, and is the coefficient over √(3kT/m), with the density-of-states mass. It leaves out capture through excited or hydrogen-like states, other vibrations, Auger capture and light, so a real one can be far larger. The carrier is taken to be in its band, though many oxides trap holes by themselves. A host's atom between the sites, with an empty site beside it, has sometimes just swung aside by about 1 Å, with its bonds whole. A small v is a vacancy.", "notes_with_values_in_HSE06_unless_they_name_another_method": ["Some of these results are doubtful; see the notes after them."], "band_gap_eV": {"HSE06": 1.35, "DD-r²SCAN": 1.35, "HISS": 1.72, "r²SCAN": 0.96}, "level_above_valence_band_eV": {"HSE06": 0.9, "DD-r²SCAN": 0.91, "HISS": 1.15, "r²SCAN": 0.69}, "distance_between_the_minima_u½Å": {"HSE06": 10.6, "DD-r²SCAN": 10.78, "HISS": 10.92, "r²SCAN": 10.64}, "longest_move_of_an_atom_Å": {"HSE06": 0.99, "DD-r²SCAN": 1.04, "HISS": 1.08, "r²SCAN": 1.01}, "part_of_each_relaxation_energy_from_ions_beyond_the_cell_eV": 0.01, "states": [{"charge": 0, "net_spin_μB": 1, "structure_in_HSE06": "One O lies 0.61 Å from a 4-fold site of As, with 3 Ga at 1.99 to 2.00 Å.", "relaxation_is_a_rough_one_from_an_extended_curve_in": "HSE06, DD-r²SCAN, HISS and r²SCAN", "relaxation_energy_eV": {"HSE06": 0.9, "DD-r²SCAN": 0.95, "HISS": 1.11, "r²SCAN": 0.83}, "phonon_energy_meV": {"HSE06": 14, "DD-r²SCAN": 14, "HISS": 16, "r²SCAN": 14}, "Huang_Rhys_factor": {"HSE06": 64.0, "DD-r²SCAN": 65.0, "HISS": 70.0, "r²SCAN": 59.0}}, {"charge": -1, "net_spin_μB": 0, "structure_in_HSE06": "One Ga lies between the sites, with 1 O at 2.03 Å, 1 Ga at 2.58 Å and 3 As at 2.60 to 3.14 Å. One O lies 0.80 Å from a 4-fold site of As, with 3 Ga at 1.93 to 2.03 Å. A 4-fold site of Ga is empty, 1.16 Å from the Ga and 2.64 Å from the O. Those two atoms are 2.03 Å apart.", "relaxation_energy_eV": {"HSE06": 0.52, "DD-r²SCAN": 0.52, "HISS": 0.59, "r²SCAN": 0.45}, "phonon_energy_meV": {"HSE06": 18, "DD-r²SCAN": 18, "HISS": 20, "r²SCAN": 18}, "Huang_Rhys_factor": {"HSE06": 28.0, "DD-r²SCAN": 28.0, "HISS": 30.0, "r²SCAN": 25.0}}], "electron_capture": {"reaction": "O_As(0) + e⁻ → O_As(-1)", "centre": "neutral", "energy_released_eV": {"HSE06": 0.45, "DD-r²SCAN": 0.44, "HISS": 0.57, "r²SCAN": 0.27}, "barrier_on_the_curves_eV": {"HSE06": 0.03, "DD-r²SCAN": 0.05, "HISS": 0.0, "r²SCAN": 0.16}, "Marcus's_barrier_eV": {"HSE06": 0.02, "DD-r²SCAN": 0.03, "HISS": 0.02, "r²SCAN": 0.05}, "no_cross_section": "No usable electron–phonon coupling was obtained."}, "hole_capture": {"reaction": "O_As(-1) + h⁺ → O_As(0)", "centre": "attractive", "energy_released_eV": {"HSE06": 0.9, "DD-r²SCAN": 0.91, "HISS": 1.15, "r²SCAN": 0.69}, "barrier_rests_on_an_extended_curve_in": "HSE06, DD-r²SCAN, HISS and r²SCAN", "barrier_on_the_curves_eV": {"HSE06": 0.0, "DD-r²SCAN": 0.0, "HISS": 0.0, "r²SCAN": 0.02}, "Marcus's_barrier_eV": {"HSE06": 0.01, "DD-r²SCAN": 0.01, "HISS": 0.03, "r²SCAN": 0.0}, "direct_multiphonon_cross_section_at_300_K_cm²": {"HSE06": 4e-14, "DD-r²SCAN": 3.4e-14, "HISS": 3.7e-14, "r²SCAN": 1.6e-14}, "its_range_among_the_hybrids_in_decades": 0.1, "in_HSE06": {"coupling_eV_per_u½Å": 0.0026, "coupling_taken_at": "O_As(0)", "Sommerfeld_factor_at_300_K": 4.5, "coefficient_at_300_K_cm³_per_s": 6.1e-07, "cross_section_cm²": {"150 K": 1e-13, "450 K": 2.2e-14}, "its_activation_energy_near_300_K_eV": -0.04}}, "agreement_between_methods": {"the_level_lies": {"in the gap's upper half": "HSE06, DD-r²SCAN, HISS and r²SCAN"}, "the_lower_barrier_on_the_curves_is": {"neither, within 0.05 eV or both too high": "HSE06, DD-r²SCAN and HISS", "the hole's": "r²SCAN"}, "the_electron's_capture_is": {"not inverted": "HSE06, DD-r²SCAN, HISS and r²SCAN"}, "the_hole's_capture_is": {"inverted": "HSE06 and HISS", "not inverted": "DD-r²SCAN and r²SCAN"}, "range_of_λ_among_the_hybrids_as_percent_of_its_mean": 19}, "atoms_in_HSE06": {"orbital_that_takes_the_carrier": "By Löwdin's projections at x = 0.44 and one k-point, which can make like atoms differ, it has 30% on Ga4 (mostly p), 11% on Ga2 (mostly p) and 7% on O1 (mostly p), and 13% on the half of the atoms that is furthest from the defect.", "bonds_and_near_distances_that_change_most_Å_from_0_to_-1": ["Ga2–Ga4 3.824 → 2.581", "Ga2–As1 2.462 → 3.138", "As5–Ga4 2.460 → 2.573", "Ga2–As2 2.510 → 2.598", "Ga2–As3 2.513 → 2.599", "Ga3–O1 1.996 → 1.928"], "columns": "atom | place at x = 0, in Å from the defect's middle | move to x = 1, in Å | moments at x = 0 and 1, in μB | Bader charges likewise", "nearest_atoms": ["O1 | 0.00 0.00 0.00 | 0.34 0.06 0.05 | 0.06 0.00 | -1.33 -1.33", "Ga1 | 0.94 -0.94 1.48 | 0.18 -0.01 0.01 | 0.03 0.00 | 1.07 1.10", "Ga2 | -1.48 -0.94 -0.94 | -0.16 0.69 0.69 | 0.03 0.00 | 1.06 0.85", "Ga3 | 0.94 1.48 -0.94 | 0.19 0.01 -0.02 | 0.03 0.00 | 1.06 1.10", "Ga4 | -1.76 1.76 1.75 | -0.23 -0.20 -0.20 | 0.35 0.00 | 0.61 0.58", "As1 | -0.32 -2.47 -2.48 | -0.15 0.17 0.17 | 0.00 0.00 | -0.82 -0.73", "As2 | -3.08 -2.38 0.35 | 0.00 0.05 0.01 | 0.01 0.00 | -0.81 -0.79", "As3 | -3.08 0.35 -2.39 | 0.01 0.00 0.05 | 0.01 0.00 | -0.81 -0.80", "As4 | -3.20 0.38 3.19 | -0.09 -0.02 0.05 | 0.06 0.00 | -0.81 -0.83", "As5 | -0.38 3.20 3.19 | -0.08 -0.17 -0.17 | 0.06 0.00 | -0.81 -0.80", "As6 | -3.20 3.20 0.37 | -0.09 0.05 -0.02 | 0.06 0.00 | -0.81 -0.83"]}, "curves_in_HSE06": {"columns": "x | Q in u½Å | the cell's energy in eV above its own minimum, of O_As(0) | of O_As(-1). Brackets mark a point that the curve leaves out, as one charge's electrons are changing their state there or before it, and a dash one that wasn't obtained.", "points": ["-0.78 | -8.23 | 2.637 | 3.245", "-0.60 | -6.38 | 1.433 | 2.033", "-0.42 | -4.49 | 0.636 | 1.226", "-0.26 | -2.71 | 0.206 | 0.778", "0.00 | 0.00 | 0.000 | 0.507", "0.11 | 1.18 | 0.028 | 0.479", "0.22 | 2.36 | 0.099 | 0.471", "0.33 | 3.53 | 0.194 | 0.459", "0.44 | 4.71 | 0.297 | 0.422", "0.56 | 5.89 | 0.401 | 0.352", "0.67 | 7.07 | 0.505 | 0.252", "0.78 | 8.25 | 0.615 | 0.139", "0.89 | 9.42 | 0.732 | 0.043", "1.00 | 10.60 | (0.825) | 0.000", "1.21 | 12.85 | (1.131) | 0.258", "1.31 | 13.88 | (1.517) | 0.641", "1.43 | 15.13 | (2.337) | 1.458", "1.53 | 16.24 | (3.554) | 2.674"]}, "host_crystal": {"primitive_cell_Å": ["2.8340 -2.8341 0.0000", "-2.8340 0.0000 -2.8340", "2.8340 2.8341 0.0000"], "supercell_matrix": [[3, 6, 3], [3, 0, 3], [3, 0, -3]], "nearest_image_Å": 17, "means_over_directions_in_r²SCAN": {"optical_permittivity": 11.67, "static_permittivity": 13.6, "mean_longitudinal_optical_phonon_meV": 36}, "masses_of_one_band_and_valley_in_HSE06": {"electron": {"density_of_states": 0.061, "harmonic_mean": 0.061}, "hole": {"density_of_states": 0.58, "harmonic_mean": 0.13}}}, "notes_on_the_results": {"notes_with_values_in_HSE06_unless_they_name_another_method": ["O_As(0) is never the lowest charge (a negative U), by at least 0.07 eV: +1 and -1 are equal at 0.97 eV from the valence band's edge.", "In HSE06, DD-r²SCAN, HISS and r²SCAN an atom moves by over 0.6 Å, so one straight vibration describes the change only roughly.", "In DD-r²SCAN the curves leave out one or more points at or between the minima, from where the energy or slope breaks from their trend, so barriers beyond that are less sure.", "In this host bonds that should be equal can come out slightly unequal. "]}, "run_times": ["HSE06 relaxation and search for lower electronic states in our DFT code, 3 runs (216 atoms): 48 to 76 s each on one H100.", "HSE06 in our DFT code: both charges' relaxations, the points of both curves, and the searches for lower electronic states (216 atoms): 677 s on one H100.", "HSE06 relaxation of the perfect supercell, and band edges in the primitive cell, in our DFT code (216 atoms): 16 s on one H100.", "HSE06 electron–phonon couplings with the band edges in our DFT code (216 atoms): 373 s on one H100.", "DD-r²SCAN in our DFT code: both charges' relaxations, the points of both curves, and the searches for lower electronic states (216 atoms): 761 s on one H100.", "DD-r²SCAN relaxation of the perfect supercell, and band edges in the primitive cell, in our DFT code (216 atoms): 33 s on one H100.", "HISS in our DFT code: both charges' relaxations, the points of both curves, and the searches for lower electronic states (216 atoms): 742 s on one H100.", "HISS relaxation of the perfect supercell, and band edges in the primitive cell, in our DFT code (216 atoms): 32 s on one H100.", "r²SCAN in our DFT code: both charges' relaxations, the points of both curves, and the searches for lower electronic states (216 atoms): 2,925 s on 32 vCPUs (AMD EPYC).", "r²SCAN relaxation of the perfect supercell, and band edges in the primitive cell, in our DFT code (216 atoms): 182 s on 32 vCPUs (Intel Xeon)."]}